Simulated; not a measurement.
{"formula": "LaAsS3", "space_group": "Pna2_1", "property": "spin–orbit splittings at the band edges", "method": {"name": "r²SCAN with spin–orbit coupling", "program": "dft", "known_error": "In our tests on 11 semiconductors with no atom heavier than tellurium, r²SCAN's split-off energies were typically 5% under the measured ones (in Carrier and Wei, arXiv:cond-mat/0403409), while its gaps are usually too narrow, and its spin splittings have had only one test against measurement (Sakano et al., arXiv:1205.3005)."}, "notes": ["The bands, and so the gap, were made self-consistent with spin–orbit coupling, with no atom moved.", "Coordinates of k are in the reciprocal axes of the conventional cell.", "The remaining notes are on the crystal's structure and ground state.", "The gap in r²SCAN is typically 20 to 30% too narrow, by our tests."], "caution": "The crystal's structure or ground state is in some doubt; see the notes after the results.", "structure": {"cell": {"a": 7.515, "b": 6.637, "c": 9.602}, "sites": [["La", "4a", 0.1109, 0.0406, 0], ["As", "4a", 0.0415, 0.5381, 0.2138], ["S", "4a", 0.0327, 0.3591, 0.4955], ["S", "4a", 0.1695, 0.8214, 0.3019], ["S", "4a", 0.2017, 0.8502, 0.6826]], "relaxed_in": "r²SCAN", "starting_structure": "a calculated one from the Alexandria database"}, "values": {"r²SCAN_gap_without_the_coupling_eV": 1.39, "r²SCAN_gap_with_the_coupling_eV": 1.38, "valence_top_at": "Γ", "conduction_bottom_at": "near k = (0.12, 0.25, 0)", "valence_spin_splitting_meV": 0, "valence_spin_splitting_coefficient_α_eV_Å": 0.12, "conduction_spin_splitting_meV": 14}, "ground_state": {"method": "r²SCAN", "program": "dft", "energy_above_hull_meV_per_atom": 39, "magnetic_order": "none"}, "notes_on_the_results": {"notes": ["Without the coupling, neither edge is a threefold level that lies clear of the other bands, so no split-off energy is given.", "Spins at the valence edge: the band's two branches lie within 1 meV of each other. Near Γ they part by 2αk, with a linear coefficient α of 0.12 eV Å along [0 1 0], 0.09 along [1 0 0], and next to nothing at right angles to both. The spins circle round the point at right angles to k, in Rashba's pattern. Their component along any one axis makes up at most 64% of their squared length, with each direction of k weighted by its splitting squared. Rashba's pattern makes up 98% of the spins' squared length, with the same weights.", "Spins at the conduction edge: the band's two branches lie 14 meV apart. The edge is a valley away from the k-points at which time reversal makes them meet, so it has no linear coefficient. Of such points the band comes nearest to the edge at Γ, 63 meV higher, near which its branches part by 2αk, with α of 0.13 eV Å along [1 0 0] and next to nothing across it.", "The remaining notes are on the crystal's structure and ground state.", "Another structure of this formula, one built by analogy with a form of LaAsO₃, in space group P2_1/m, lies 33 meV per atom below the crystal."]}, "run_times": {"this_property": ["r²SCAN+SOC single point with band energies (20 atoms, 24 k-points, with a search for the band edges over many further k-points): 2.0 min on 16 vCPUs (AMD EPYC)."]}}